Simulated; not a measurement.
{"formula": "CsRbAu2", "space_group": "Amm2", "property": "band gap", "method": {"name": "HSE06, without phonons or spin–orbit coupling, but for the values that name the coupling", "program": "dft", "known_error": "In our tests on 27 semiconductors to which it gave under 1 eV, HSE06 missed the measured gap by 0.2 eV on average."}, "notes": ["HSE06's band edges were sought on its k-mesh, at points where the ground state's bands lie at or near their edges, and where its own levels pointed to a narrower gap. So a place that symmetry doesn't fix is usually taken from those bands, and is only rough.", "The change that spin–orbit coupling makes to the gap is from HSE06 made self-consistent with it.", "In our tests on 16 gaps under 4 eV, HSE06 with the coupling was 0.2 eV narrower than measured on average, and it can be 1 eV narrower in an ionic crystal.", "Coordinates of k are in the reciprocal axes of the conventional cell."], "structure": {"cell": {"a": 4.937, "b": 4.934, "c": 12.546}, "sites": [["Cs", "2a", 0, 0, 0], ["Rb", "2b", 0.5, 0, 0.2812], ["Au", "2a", 0, 0, 0.7072], ["Au", "2b", 0.5, 0, 0.5826]], "relaxed_in": "r²SCAN", "starting_structure": "a calculated one from the Alexandria database"}, "values": {"band_gap_eV": 0.3, "gap_type": "indirect, but nearly direct", "valence_top_at": "near k = (0, 0.46, 0)", "conduction_bottom_at": "near k = (0.34, 0, 1)", "least_direct_gap_eV": 0.32, "least_direct_gap_at": "near k = (0, 0.46, 0)", "band_gap_with_spin_orbit_eV": 0.23, "gap_type_with_spin_orbit": "indirect", "least_direct_gap_with_spin_orbit_eV": 0.32}, "ground_state": {"method": "r²SCAN", "program": "dft", "energy_above_hull_meV_per_atom": 6, "band_gap_eV": 0.37, "band_gap_with_spin_orbit_eV": 0.31, "magnetic_order": "none"}, "notes_on_the_results": {"notes": ["The coupling changes the ground state's gap by at most a third, and on average narrows its direct gaps by under a third of the least one, so the bands are taken not to be inverted by it."]}, "run_times": {"this_property": ["HSE06 single point with band energies, 2 runs (4 atoms): 17 s (100 k-points, bands at 4 k-points) and 24 s (162 k-points, bands at 3 k-points) on 16 vCPUs.", "HSE06+SOC single point with band energies (4 atoms, 100 k-points, bands at 3 k-points): 93 s on 16 vCPUs (AMD EPYC).", "Together these used 36 vCPU-minutes."]}}